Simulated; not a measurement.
{"formula": "Co2FeGa", "space_group": "Fm-3m", "property": "relaxed structure and ground state", "method": {"name": "rVV10", "program": "VASP 6.6.1", "in_general": "The crystal is relaxed with density functional theory in VASP, a plane-wave PAW code, using rVV10, a nonlocal van der Waals functional, with spin. DFT starts from a learned potential's guess (PET-MAD or PET-OMat) where that lies near the starting structure, and from the starting structure too where the guess goes far. A few collinear magnetic orders are tried wherever a moment survives, and the relaxation keeps the starting symmetry unless such an order lowers it. All this is at 0 K, for perfectly ordered crystals, without zero-point energy, spin–orbit coupling or a Hubbard U. VASP gives the energies, forces and stresses, and our own optimiser moves the atoms and the cell, with the stress corrected for the finite cutoff.", "caveats": ["This functional's exchange is a GGA's, which makes a magnetic insulator's gap far too narrow, or closes it. In our test rev-vdW-DF2 gave NiCl₂ 1.0 eV, where HSE06 gave 4.2."]}, "notes": ["This functional's exchange is a GGA's, which makes a magnetic insulator's gap far too narrow, or closes it. In our test rev-vdW-DF2 gave NiCl₂ 1.0 eV, where HSE06 gave 4.2."], "structure": {"cell": {"a": 5.746}, "sites": [["Co", "8c", 0.25, 0.25, 0.25], ["Fe", "4a", 0, 0, 0], ["Ga", "4b", 0.5, 0.5, 0.5]], "relaxed_in": "rVV10", "starting_structure": "a measured one from the Crystallography Open Database", "before_relaxation": {"space_group": "Fm-3m", "cell": {"a": 5.737}, "sites": [["Co", "8c", 0.25, 0.25, 0.25], ["Fe", "4a", 0, 0, 0], ["Ga", "4b", 0.5, 0.5, 0.5]]}}, "values": {"volume_Å3_per_atom": 11.86, "density_g_per_cm3": 8.52, "formation_energy_eV_per_atom": -0.19, "band_gap_eV": 0.0, "magnetic_order": "ferromagnetic", "net_spin_moment_μB_per_formula_unit": 5.01, "largest_atomic_spin_moment_μB": 2.74}, "measured": ["Measured at an unlisted temperature: a = 5.737 Å (Buschow et al., Journal of Magnetism and Magnetic Materials 38, 1, 1983; COD 1524168). The relaxed volume is 0.5% larger."], "notes_on_the_results": {"notes": ["Relaxed Co₂FeGa: space group Fm-3m, 4 atoms in the primitive cell, 11.86 Å³ per atom, 8.52 g/cm³", "Neighbours: Co has 4 Fe at 2.49 Å, 4 Ga at 2.49 Å and 6 Co at 2.87 Å. Fe has 8 Co at 2.49 Å and 6 Ga at 2.87 Å. Ga has 8 Co at 2.49 Å and 6 Fe at 2.87 Å.", "Formation energy: −0.190 eV per atom, from ferromagnetic hcp Co (space group P6_3/mmc), ferromagnetic bcc Fe (space group Im-3m) and α-Ga (space group Cmce).", "Magnetism: ferromagnetic, with a net moment of 5.01 μB per formula unit (μ₀M = 1.231 T). The moments within atomic spheres, whose radii are about 0.4 of each atom's shortest bond and so grow with it, are Co 1.23, Fe 2.74, Ga −0.04 μB.", "This is the lowest state found from nine collinear starts. On the structure relaxed from parallel spins, rougher runs with fewer k-points give the states these energies in meV per Co or Fe atom, by the share of pairs that are opposed: parallel, 0; 1/4 of Co–Fe at 2.49 Å and 1/3 of Co–Co at 2.87 Å, +116; 1/4 of Co–Fe at 2.49 Å and half of Co–Co at 2.87 Å, +137. With each relaxed and with the full k-points, the best other state of short period lies 134 meV per Co or Fe atom higher. An order that turns over less often, as with two layers up and two down, or unevenly, as with one spin in four, lies closer to parallel spins, at +116 meV per Co or Fe atom in the rougher runs, but isn't counted as the best other state. The list leaves out further states, from +161 up.", "Band gap (rVV10): none, so it is a metal. Its electrons could fill whole bands, but these overlap the next by at least 1.53 eV. The density of states at the Fermi level, averaged over about 0.1 eV, is 0.24 per eV per atom. Its spin polarisation is 80%, in favour of the majority spin. It is on the verge of being a half-metal, and isn't counted as one: the minority spin has a gap of 0.06 eV, with the Fermi level within 0.05 eV of its lower edge."]}, "run_times": {"this_calculation": ["VASP, rVV10 single point, 11 runs: from 21 s (4 atoms, 5×5×5 k-mesh, spin-polarised, light settings) to 9.2 min (4 atoms, 8×8×8 k-mesh, spin-polarised, light settings) on 16 vCPUs, summing to 31 min.", "VASP, rVV10 single point (16 atoms, 128 k-points, spin-polarised, light settings): 3.0 min on 32 vCPUs (AMD EPYC).", "The learned potential PET-OMat, finite-difference Hessian to precondition DFT's relaxation, 4 runs: from 9 s (8 atoms) to 12 s (4 atoms) on 4 vCPUs (AMD EPYC), summing to 41 s.", "VASP, rVV10 relaxation, 4 runs (spin-polarised, 3 steps): from 94 s (4 atoms, 432 k-points) to 5.6 min (8 atoms, 242 k-points) on 16 vCPUs, summing to 16 min.", "VASP, rVV10 single point with band energies (4 atoms, 13×13×13 k-mesh, bands at 108 k-points, spin-polarised): 2.2 min on 16 vCPUs (AMD EPYC).", "Together these used 15 vCPU-hours."]}}